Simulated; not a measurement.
{"formula": "BaNiO3", "space_group": "P6_3/mmc", "property": "shifts of the vibrations at Γ with pressure", "method": {"name": "harmonic modes at Γ, from force constants by perturbation theory in r²SCAN+U, in cells with 2% less and more volume, with the shape and atoms relaxed", "program": "The DFT code, with our own scripts for the modes and their slopes", "known_error": "In our tests on 14 insulators without moments, half of 62 measured slopes, all under 10 cm⁻¹ per GPa, were met within 0.4, and nine in ten within 1.1."}, "notes": ["A Grüneisen parameter is −d ln ν/d ln V, and a slope is that times the frequency over the bulk modulus, both at zero pressure and 0 K.", "Under 50 cm⁻¹ neither a Grüneisen parameter nor a slope counts as a value, since a small error in the forces can change them much.", "In our tests, two codes' Grüneisen parameters differed by up to 0.15 for lines above 170 cm⁻¹, and mostly by up to 0.4 for those from 90 to 150, and none under 90 was compared. For a line near 90 cm⁻¹ that pressure softens fast, they were −5.9 and −4.4.", "Polar modes are taken at their transverse frequencies.", "The remaining notes are on the crystal's structure and ground state.", "In a compound of low-spin Fe, Co or Ni without moments, the gap in r²SCAN+U can be too wide as well as too narrow."], "caution": "Some of these results are doubtful; see the notes after them.", "values": {"highest_mode_slope_cm-1_per_GPa": 5.0, "highest_mode_gruneisen_parameter": 0.76, "least_gruneisen_parameter_of_modes_from_50_cm-1": 0.2, "modes": [{"frequency_cm-1": 33, "symmetry": "A2u", "allowed_in": "infrared", "gruneisen_parameter": null, "slope_cm-1_per_GPa": null, "kinetic_energy_and_motion": "Ba 44%, Ni 30%, O 26%"}, {"frequency_cm-1": 73, "symmetry": "B1g", "allowed_in": "neither Raman nor infrared", "gruneisen_parameter": 2.5, "slope_cm-1_per_GPa": 1.9, "kinetic_energy_and_motion": "Ba 100%"}, {"frequency_cm-1": 118, "symmetry": "E2g", "allowed_in": "Raman", "gruneisen_parameter": 2.0, "slope_cm-1_per_GPa": 2.4, "kinetic_energy_and_motion": "Ba 99%"}, {"frequency_cm-1": 140, "symmetry": "E1u", "allowed_in": "infrared", "gruneisen_parameter": 3.1, "slope_cm-1_per_GPa": 4.5, "kinetic_energy_and_motion": "Ba 43%, Ni 31%, O 25%"}, {"frequency_cm-1": 181, "symmetry": "A2g", "allowed_in": "neither Raman nor infrared", "gruneisen_parameter": 3.59, "slope_cm-1_per_GPa": 6.6, "kinetic_energy_and_motion": "O 100%"}, {"frequency_cm-1": 307, "symmetry": "E2u", "allowed_in": "neither Raman nor infrared", "gruneisen_parameter": 0.2, "slope_cm-1_per_GPa": 0.6, "kinetic_energy_and_motion": "Ni 71%, O 29%"}, {"frequency_cm-1": 339, "symmetry": "B1u", "allowed_in": "neither Raman nor infrared", "gruneisen_parameter": 1.34, "slope_cm-1_per_GPa": 4.7, "kinetic_energy_and_motion": "O 100%"}, {"frequency_cm-1": 353, "symmetry": "E2g", "allowed_in": "Raman", "gruneisen_parameter": 1.09, "slope_cm-1_per_GPa": 3.9, "kinetic_energy_and_motion": "O 99%"}, {"frequency_cm-1": 430, "symmetry": "E1u", "allowed_in": "infrared", "gruneisen_parameter": 0.6, "slope_cm-1_per_GPa": 2.6, "kinetic_energy_and_motion": "O 94%"}, {"frequency_cm-1": 442, "symmetry": "E1g", "allowed_in": "Raman", "gruneisen_parameter": 0.7, "slope_cm-1_per_GPa": 3.2, "kinetic_energy_and_motion": "O 100%; stretches Ni–O"}, {"frequency_cm-1": 461, "symmetry": "E2u", "allowed_in": "neither Raman nor infrared", "gruneisen_parameter": 0.76, "slope_cm-1_per_GPa": 3.6, "kinetic_energy_and_motion": "O 71%, Ni 29%; stretches Ni–O"}, {"frequency_cm-1": 488, "symmetry": "A2u", "allowed_in": "infrared", "gruneisen_parameter": 0.73, "slope_cm-1_per_GPa": 3.6, "kinetic_energy_and_motion": "O 55%, Ni 45%; stretches Ni–O"}, {"frequency_cm-1": 493, "symmetry": "B2u", "allowed_in": "neither Raman nor infrared", "gruneisen_parameter": 0.33, "slope_cm-1_per_GPa": 1.7, "kinetic_energy_and_motion": "Ni 53%, O 47%"}, {"frequency_cm-1": 530, "symmetry": "B1g", "allowed_in": "neither Raman nor infrared", "gruneisen_parameter": 0.65, "slope_cm-1_per_GPa": 3.5, "kinetic_energy_and_motion": "O 100%; stretches Ni–O"}, {"frequency_cm-1": 536, "symmetry": "E2g", "allowed_in": "Raman", "gruneisen_parameter": 0.58, "slope_cm-1_per_GPa": 3.2, "kinetic_energy_and_motion": "O 100%; stretches Ni–O"}, {"frequency_cm-1": 617, "symmetry": "E1u", "allowed_in": "infrared", "gruneisen_parameter": 0.48, "slope_cm-1_per_GPa": 3.0, "kinetic_energy_and_motion": "O 61%, Ni 39%; stretches Ni–O"}, {"frequency_cm-1": 642, "symmetry": "A1g", "allowed_in": "Raman", "gruneisen_parameter": 0.46, "slope_cm-1_per_GPa": 3.0, "kinetic_energy_and_motion": "O 100%; stretches Ni–O"}, {"frequency_cm-1": 647, "symmetry": "B2u", "allowed_in": "neither Raman nor infrared", "gruneisen_parameter": 0.76, "slope_cm-1_per_GPa": 5.0, "kinetic_energy_and_motion": "O 53%, Ni 47%; stretches Ni–O"}], "bulk_modulus_GPa": 98, "percent_change_of_axes_for_1_percent_of_volume": {"a": 0.37, "c": 0.25}}, "structure": {"cell": {"a": 5.65, "c": 4.779}, "sites": [["Ba", "2c", "1/3", "2/3", 0.25], ["Ni", "2a", 0, 0, 0], ["O", "6h", 0.8531, 0.7062, 0.25]], "relaxed_in": "r²SCAN+U (U = 2.4 eV on Ni)", "starting_structure": "a calculated one from the Materials Project"}, "ground_state": {"method": "r²SCAN+U", "program": "dft", "energy_above_hull_meV_per_atom": 0, "magnetic_order": "none"}, "notes_on_the_results": {"notes": ["Its harmonic spectrum, by frozen waves, has a mode of 18i cm⁻¹ at M, so the crystal may distort at 0 K, and all of this is for the undistorted structure.", "The remaining notes are on the crystal's structure and ground state.", "The crystal's relaxation began in space group P6_3mc with 10 atoms in the primitive cell, and ended within 0.03 Å of the higher symmetry of space group P6_3/mmc."]}, "run_times": {"this_property": ["r²SCAN+U relaxation in a fixed cell, 5 runs (10 atoms, 392 k-points): from 12 s (1 step) to 20 s (3 steps) on 4 vCPUs, summing to 78 s.", "r²SCAN+U DFPT Γ-point phonons with their ground state, 3 runs (10 atoms, 150 k-points): 98 s to 2.1 min each on 16 vCPUs (AMD EPYC), summing to 5.4 min.", "Together these used 92 vCPU-minutes."]}}